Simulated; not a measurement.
{"formula": "Ni3Ga", "space_group": "P6_3/mmc", "property": "plasma frequency and Fermi velocity", "method": {"name": "r²SCAN", "program": "The DFT code and BoltzTraP2 26.3.1", "known_error": "In our tests on 28 metals, its plasma frequencies missed the measured ones by 13% in the median and were mostly too high, most of all in the magnets Fe and FeSn, at 1.7 and 2.6 times the measured."}, "notes": ["BoltzTraP2 interpolated the bands from 3568 irreducible k-points. The sums over the Fermi surface are at 300 K, without spin–orbit coupling, averaged over magnetic domains. The plasma frequency is Drude's, unscreened. All electrons are taken to have one mean free path λ, which isn't calculated. Correlations that make electrons heavier are left out.", "These are the figures of the magnetic order that is given, and can change much with that order."], "caution": "The crystal's structure or ground state is in some doubt; see the notes after the results.", "structure": {"cell": {"a": 5.038, "c": 4.038}, "sites": [["Ni", "6h", 0.8358, 0.6716, 0.25], ["Ga", "2c", "1/3", "2/3", 0.25]], "relaxed_in": "r²SCAN", "starting_structure": "a calculated one from the Open Quantum Materials Database"}, "values": {"plasma_frequency_eV": 2.76, "rms_fermi_velocity_1e5_m_per_s": 2.16, "resistivity_times_mean_free_path_1e-16_ohm_m2": 15.8, "lowest_plasma_frequency_eV": 2.01, "highest_plasma_frequency_eV": 3.84, "resistivity_times_mean_free_path_along_best_axis_1e-16_ohm_m2": 8.82, "resistivity_times_mean_free_path_along_worst_axis_1e-16_ohm_m2": 26.0}, "ground_state": {"method": "r²SCAN", "program": "dft", "energy_above_hull_meV_per_atom": 14, "magnetic_order": "antiferromagnetic", "kind_of_order_is_decided_in_this_method": false}, "notes_on_the_results": {"notes": ["The plasma frequency is 2.01 eV in the ab plane and 3.84 along c, with a root mean square of 2.76. On their own k-mesh, these sums have 0.69 states per eV and atom at the Fermi level.", "The resistivity times λ is 26.0 × 10⁻¹⁶ Ω m² in the ab plane and 8.82 along c, with a harmonic mean of 15.8.", "The remaining notes are on the crystal's structure and ground state.", "The crystal lies 14 meV per atom above another structure of this formula, one from the Materials Project in space group Pm-3m.", "The magnetic order is undecided, since the lowest states are too close to rank with confidence. DFT often gives a metal weak moments that the real one lacks, so this one's may not be real.", "In its magnetic order, a distortion strains the crystal by up to 0.3%, which is averaged out in the structure that is given."]}, "run_times": {"this_property": ["r²SCAN single point with band energies, 24 runs (16 atoms, 600 k-points, spin-polarised): from 26 s (bands at 90 k-points) to 2.5 min (bands at 320 k-points) on 16 vCPUs, summing to 27 min.", "BoltzTraP2, band interpolation and Boltzmann transport, 4 runs (16 atoms, 26 bands): from 5 s (90 irreducible k-points) to 16 s (1,350 irreducible k-points) on 4 vCPUs (AMD EPYC), summing to 36 s.", "BoltzTraP2, band interpolation and Boltzmann transport (16 atoms, 26 bands, 3,568 irreducible k-points): 47 s on 32 vCPUs (AMD EPYC).", "Together these used 7.7 vCPU-hours."]}}